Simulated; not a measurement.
{"formula": "BaMgMnF7", "space_group": "P2_1/c", "property": "surface energy and band edges", "of": {"face": "(1 2 -1)", "termination": "half a plane of F, with half a plane of F at 0.70 Å and F at 0.90 Å beneath it as cut"}, "method": {"name": "r²SCAN+U (U = 1.7 eV on Mn) on a slab, with HSE06 for the band edges that are marked so", "program": "dft", "known_error": "Magnets with a gap are untested, and on ten faces of other crystals ionisation energies were on average 0.8 eV too low in r²SCAN and 0.4 eV off in HSE06, and up to 1.7 and 1.1 too low. No slab in those tests had a U."}, "notes": ["The slab was started in the crystal's magnetic order, and no other was tried at the face.", "The band edges are the crystal's own, and leave out the face's states in the gap.", "The moments are sizes, for each element's outermost atoms, however deep those lie. Each is within a sphere whose radius is about 0.4 of its atom's shortest bond, so a change in that bond at the face changes the value by that alone.", "The cut isn't flat, but goes round some atoms.", "The slab is bare and stoichiometric. A learned potential (PET-OMat) chose its cut and starting positions, from which r²SCAN+U relaxed it, with its middle held. A reconstruction may have been missed.", "The remaining notes are on the crystal's structure and ground state.", "In our tests on five chlorides and bromides, the gap in r²SCAN with a U was up to 1.5 eV too narrow. We have tested no fluoride, whose gap may be several eV too narrow.", "r²SCAN+U can choose the wrong magnetic order, or give one to a crystal that really has none."], "caution": "Some of these results are doubtful; see the notes after them.", "values": {"surface_energy_J_per_m2": 0.52, "ionisation_energy_eV": 7.49, "electron_affinity_eV": 5.67, "ionisation_energy_hse06_eV": 8.6, "electron_affinity_hse06_eV": 5.0, "gap_at_face_eV": 1.09, "filled_surface_states_above_valence_top_eV": 0.73, "tensile_surface_stress_averaged_over_directions_N_per_m": 0.3, "outer_atoms_move_out_from_slab_middle_A": {"F": {"least": -0.97, "greatest": 0.01}}, "moment_within_spheres_of_topmost_atoms_μB": {"Mn": 3.18}, "their_moment_within_spheres_in_the_crystal_μB": {"Mn": 3.24}}, "structure": {"cell": {"a": 5.669, "b": 9.817, "c": 9.404, "beta": 93.68}, "sites": [["Ba", "4e", 0.2283, 0.1846, 0.4988], ["Mg", "4e", 0.1938, 0.6014, 0.3106], ["Mn", "4e", 0.3082, 0.611, 0.6888], ["F", "4e", 0.0239, 0.7225, 0.7576], ["F", "4e", 0.1192, 0.5404, 0.1224], ["F", "4e", 0.1265, 0.0459, 0.1326], ["F", "4e", 0.2426, 0.6861, 0.509], ["F", "4e", 0.3698, 0.0583, 0.8753], ["F", "4e", 0.3842, 0.5431, 0.8642], ["F", "4e", 0.469, 0.7182, 0.2537]], "relaxed_in": "r²SCAN+U (U = 1.7 eV on Mn)", "starting_structure": "a calculated one from the Materials Project", "slab": {"atoms": 200, "thickness_A": 17.5, "surface_cell": {"a": 10.67, "b": 14.96, "gamma": 69.3}}}, "ground_state": {"method": "r²SCAN+U", "program": "dft", "energy_above_hull_meV_per_atom": 15, "magnetic_order": "ferromagnetic", "kind_of_order_is_decided_in_this_method": false}, "notes_on_the_results": {"notes": ["Relaxing forms new Mn–F bonds of 1.79 Å in place of severed ones.", "It moves F atoms by up to 2.6 Å, so the values are of a face that has rearranged, and may no longer end as it was cut.", "In HSE06 the crystal and the slab may have their open shells in different states, so its band edges are less sure.", "The cut breaks 13.4 Ba–F (2.59 to 3.26 Å), 2.7 Mg–F (2.00 to 2.04 Å) and 2.7 Mn–F (2.03 to 2.09 Å) bonds per nm², for the two new faces together.", "In the slab's middle, the orbitals that have a U started from the crystal's own filling. Near its faces they went on from a thinner slab's, which had started from that too. The free atoms were slightly shaken. Some or all of the outer Mn ions ended in another filling than the crystal's. The outer ions' other fillings weren't searched, and one may lie lower.", "Another cut of this face gives 0.49 J/m².", "The remaining notes are on the crystal's structure and ground state.", "The magnetic order is undecided, since the lowest states are too close to rank with confidence.", "The gap depends on the order: in r²SCAN+U and on the same k-points, another state, with opposed spins and no net moment, has a gap that is 0.08 eV wider."]}, "run_times": {"this_property": ["The learned potential PET-OMat, first guess at the structure, which DFT may not use (40 atoms): 14 s on 4 vCPUs (AMD EPYC).", "The learned potential PET-OMat, screening and relaxations of candidate slabs, 7 runs: from 10 s (at most 96 atoms) to 16 min (at most 200 atoms, 11 faces) on 16 vCPUs (AMD EPYC), summing to 30 min.", "r²SCAN+U relaxation in a fixed cell, 15 runs (spin-polarised): from 60 s (40 atoms, 28 k-points, 6 steps) to 22 min (120 atoms, 4 k-points, cell with vacuum, 24 steps) on 16 vCPUs, summing to 2.1 h.", "r²SCAN+U relaxation in a fixed cell (240 atoms, 6 k-points, spin-polarised, cell with vacuum, 9 steps): 38 min on 32 vCPUs (Intel Xeon).", "r²SCAN+U single point, 21 runs (spin-polarised): from 24 s (40 atoms, 36 k-points) to 22 min (240 atoms, 6 k-points, cell with vacuum) on 16 vCPUs, summing to 1.7 h.", "r²SCAN+U single point with band energies, 7 runs (spin-polarised): from 17 s (40 atoms, 16 k-points, bands at 1 k-point) to 55 min (240 atoms, 6 k-points, bands at 10 k-points, cell with vacuum) on 16 vCPUs, summing to 2.8 h.", "HSE06 single point with band energies (40 atoms, 16 k-points, bands at 3 k-points, spin-polarised): 77 s on 32 vCPUs (Intel Xeon).", "HSE06 single point, 4 runs (spin-polarised, cell with vacuum): from 65 min to 1.8 h (both of those: 120 atoms, 2 k-points) on 32 vCPUs, summing to 5.8 h.", "HSE06 single point, out of memory (160 atoms, 2 k-points, spin-polarised, cell with vacuum): 31 s on 16 vCPUs (Intel Xeon).", "Together these used 320 vCPU-hours.", "These runs were for 6 cuts of its faces together."]}}